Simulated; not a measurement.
{"material": "amorphous Ge₂₈Se₃₉S₃₃", "nominal_atomic_percent": {"Ge": 28.0, "S": 33.0, "Se": 39.0}, "how_its_cells_were_made": "A learned potential (a NEP) cooled 6 melts of about 100 atoms (starting temperature 1200 K) at 0.7 K/ps, under 0.3 GPa, and another, PET-MAD, annealed them. VASP, in r²SCAN+rVV10 without spin, then relaxed each glass's atoms and volume at 0 K. The melts were cooled under a load, which was chosen to bring six trial glasses near their measured densities. So fast a quench leaves more disorder than a real glass has, and the composition may really crystallise or unmix.", "cell": "Number 2 of 6. One cell's values scatter about the glass's.", "atoms_in_the_cell": {"Ge": 28, "S": 33, "Se": 39}, "structure": {"method": "A learned potential's quench, last relaxed in r²SCAN+rVV10 by our DFT code.", "cubic_cell_side_angstrom": 14.325, "positions_angstrom": {"Ge": [[7.77, 4.74, 11.52], [14.04, 13.04, 10.02], [10.95, 2.92, 2.39], [11.63, 4.56, 8.44], [12.52, 1.11, 0.79], [7.49, 13.58, 0.39], [4.02, 13.96, 0.91], [11.8, 9.9, 0.13], [11.9, 8.63, 2.77], [5.23, 4.9, 6.05], [14.23, 4.21, 1.84], [13.51, 9.64, 11.31], [4.53, 5.6, 12.36], [8.08, 4.58, 8.61], [6.13, 6.58, 3.09], [12.88, 6.22, 10.52], [2.12, 3.8, 4.64], [10.87, 10.01, 5.87], [10.57, 12.87, 13.56], [2.78, 8.24, 11.39], [9.13, 13.37, 6.23], [14.15, 1.54, 8.86], [2.02, 0.32, 3.94], [7.11, 6.08, 0.4], [7.8, 14.09, 11.91], [1.2, 5.82, 13.28], [7.77, 12.81, 8.78], [2.36, 10.85, 9.71]], "S": [[12.03, 10.8, 2.16], [13.0, 6.33, 8.29], [13.85, 8.21, 5.56], [6.74, 0.04, 10.0], [11.23, 7.84, 0.78], [6.96, 12.98, 6.73], [3.74, 12.15, 4.41], [4.01, 10.04, 11.06], [0.08, 13.82, 7.95], [10.11, 9.28, 7.86], [3.3, 13.81, 5.56], [5.76, 3.84, 11.85], [7.06, 12.27, 12.95], [10.25, 10.71, 13.1], [13.79, 5.78, 0.31], [7.9, 7.42, 2.0], [7.5, 10.75, 9.62], [11.8, 0.92, 2.92], [8.63, 3.11, 10.23], [1.41, 12.19, 11.2], [10.04, 14.02, 11.72], [0.95, 8.8, 10.07], [3.18, 1.21, 2.27], [2.61, 11.16, 7.71], [11.34, 4.61, 10.66], [3.78, 6.49, 10.45], [2.23, 0.99, 12.41], [5.78, 4.82, 1.69], [11.97, 8.01, 11.45], [1.84, 4.91, 2.72], [6.93, 6.02, 5.12], [8.11, 1.63, 3.96], [9.54, 13.31, 1.17]], "Se": [[12.38, 4.61, 3.26], [0.56, 12.92, 3.19], [12.86, 13.36, 14.01], [10.95, 2.67, 0.01], [5.34, 10.05, 2.39], [3.51, 6.54, 6.35], [10.08, 13.29, 8.38], [12.47, 11.25, 9.92], [5.85, 7.37, 13.21], [10.4, 8.12, 4.49], [7.75, 6.51, 9.97], [8.87, 3.56, 3.32], [2.74, 11.97, 0.62], [6.01, 13.41, 2.16], [6.1, 3.58, 7.8], [2.8, 0.7, 10.27], [4.51, 10.48, 0.24], [4.41, 3.2, 4.63], [0.34, 2.1, 0.83], [9.93, 11.84, 4.64], [0.63, 1.99, 4.87], [4.34, 1.0, 13.27], [2.17, 7.96, 13.61], [4.31, 8.13, 3.28], [7.92, 9.54, 7.84], [7.38, 1.36, 13.61], [1.79, 11.16, 4.25], [2.98, 4.35, 13.65], [13.37, 0.79, 10.99], [13.96, 10.28, 13.53], [9.4, 1.35, 5.8], [8.94, 5.16, 13.54], [0.62, 5.29, 11.07], [14.13, 8.02, 3.38], [1.67, 5.11, 6.58], [9.77, 4.91, 7.0], [13.26, 10.28, 6.06], [12.49, 2.58, 7.47], [2.02, 2.55, 9.1]]}}, "density": {"method": "The volume that VASP's r²SCAN+rVV10 gave after the learned potential's quench.", "known_error": "It was about 4% under the measured density in 32 chalcogenide glasses and films.", "g_per_cm3": 3.49}, "thermal_conductivity": {"method": "Calculated by the harmonic theory of Allen and Feldman, in r²SCAN+rVV10 without spin, by our plane-wave PAW DFT code. That relaxed the cell's atoms again at its volume, to 0.003 eV/Å, and found its force constants by perturbation theory, at 300 eV and Γ. They were interpolated to 4×4×4 wavevectors, with the long-ranged forces of the Born charges. A mode's diffusivity sums its couplings to the others by the heat flux, and we gave that sum's delta function a Gaussian's standard deviation of 0.52 meV, which is four spacings of the lower half of the modes. The modes have Bose–Einstein statistics, and the structure is frozen at every temperature. Anharmonicity, the long free paths of sound waves, any electrons' heat and a film's interfaces are left out.", "known_error": "It usually reads low, and it failed its check on changes. For about 35 chalcogenide glasses and films at room temperature, it gave a median of about 0.75 of the measured value, and 0.6 to 1.15 for eight in ten. Most bulk selenides read about 0.7, as did Ge₂Sb₂Te₅, the best-measured film, while one laboratory's films and two Te-rich glasses mostly read high. It followed the changes among bulk Ge–Ga–Se glasses, but among like tellurides it did worse than assuming none. Other temperatures are unchecked, and many such glasses soften or crystallise below 600 K.", "at_300_k_w_per_m_k": 0.141, "along_x_y_and_z_at_300_k_w_per_m_k": [0.138, 0.144, 0.141], "by_temperature_w_per_m_k": {"100 K": 0.122, "150 K": 0.132, "200 K": 0.137, "250 K": 0.14, "300 K": 0.141, "400 K": 0.143, "500 K": 0.144, "600 K": 0.144}}, "dielectric_response": {"method": "Perturbation theory in r²SCAN+rVV10 by our DFT code, on one shifted k-point, with the ions' part from the harmonic modes at Γ. One soft mode can dominate that part in a cell.", "known_error": "These weren't checked against measurements, and defect levels in a quenched cell's gap can inflate them. In 99 chalcogenide cells the electronic constant was a median 6% above that of a method in VASP, and the static one 9%.", "electronic_dielectric_constant": 5.17, "static_dielectric_constant": 6.79, "mean_born_charges_e": {"Ge": 2.41, "S": -1.17, "Se": -0.74}}, "run_times": ["r²SCAN+rVV10 relaxation, perturbation theory with a field and Allen–Feldman sums in our DFT code (100 atoms): 746 s on 16 vCPUs (AMD EPYC)."]}